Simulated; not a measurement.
{"formula": "Ge4TeSe3", "space_group": "Pmn2_1", "property": "lattice thermal conductivity", "of": {"temperature_K": 300}, "method": {"name": "harmonic phonons by finite displacements in r²SCAN+rVV10", "program": "Our DFT code for the forces and phonopy 4.13 for the interpolation, with our own scripts for the force constants and sums", "known_error": "In our tests of r²SCAN, 11 of 136 crystals with a measured structure had an imaginary mode, and in 7 crystals whose lowest mode was at 20i to 73i cm⁻¹, VASP's lay within 9 cm⁻¹ of it."}, "notes": ["The values leave out spin–orbit coupling.", "The remaining notes are on the crystal's structure and ground state.", "Without spin–orbit coupling, a narrow gap in r²SCAN+rVV10 of a compound of Sb, Te, Hg or Tl can be too wide as well as too narrow."], "caution": "Some of these results are doubtful; see the notes after them.", "values": {"conductivity_W_per_m_K": null}, "structure": {"cell": {"a": 11.43, "b": 5.817, "c": 5.823}, "sites": [["Ge", "2a", 0, 0.2087, 0], ["Ge", "2a", 0, 0.7597, 0.4687], ["Ge", "4b", 0.2452, 0.712, 0.9689], ["Te", "2a", 0, 0.2449, 0.5223], ["Se", "2a", 0, 0.7632, 0.0276], ["Se", "4b", 0.2495, 0.2698, 0.0242]], "relaxed_in": "r²SCAN+rVV10", "starting_structure": "a calculated one from the Alexandria database"}, "ground_state": {"method": "r²SCAN+rVV10", "program": "our DFT code", "energy_above_hull_meV_per_atom": 69, "magnetic_order": "none"}, "notes_on_the_results": {"notes": ["No conductivity was calculated, since the Boltzmann equation needs every phonon to be real.", "There are imaginary modes at 4 of the 8 wavevectors that were calculated. The lowest calculated mode is 59i cm⁻¹ at Γ. It has 72% of its kinetic energy on Ge and 28% on Se, and moves the atoms mostly along a. Ge moves furthest. So the crystal would distort at 0 K, unless zero-point motion prevents it. Heat can make such a structure stable, which harmonic phonons can't show."]}, "run_times": {"this_property": ["Our DFT code, r²SCAN+rVV10 single point, 122 runs: from 21 s (16 atoms, 128 k-points) to 75 s (32 atoms, 64 k-points) on 16 vCPUs, summing to 1.7 h.", "Our DFT code, r²SCAN DFPT permittivity and Born charges with their ground state (16 atoms, 100 k-points, 800-point k-mesh for the density and further k-points of its own for the field's response): 52 s on one H100 GPU.", "phonopy, phonon spectrum and thermal properties from given force constants (16 atoms): 3 s on 4 vCPUs (AMD EPYC).", "phonopy, phonon density of states from given force constants (16 atoms): 2 s on 4 vCPUs (AMD EPYC).", "Together these used 27 vCPU-hours and 52 s of an H100."]}}